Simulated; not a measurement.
{"formula": "Y3Sn4", "space_group": "Cmcm", "property": "vacancy", "of": {"defect": "Sn vacancy", "site": ["Sn", "4a", 0, 0, 0], "charge": 0}, "method": {"name": "r²SCAN supercell, relaxed in a fixed cell", "program": "dft", "known_error": "In 25 pure metals the vacancy's energy was 0.3 eV from the measured one on average and up to 1.1 eV off; no alloy or metallic compound was checked, and of magnetic compounds only two oxides, whose O vacancies were 0.3 and 0.9 eV too high."}, "notes": ["It is in a supercell of 70 atoms that repeats every 11.4 Å.", "Its cell was run without spin, so no moment was looked for.", "In the compound the chemical potential of Sn is at most its element's, and wherever it is lower, the vacancy costs less by as much.", "An element's sites are numbered in the order in which the structure lists them.", "The values leave out spin–orbit coupling."], "structure": {"cell": {"a": 4.33, "b": 11.439, "c": 15.507}, "sites": [["Y", "4c", 0, 0.0629, 0.25], ["Y", "8f", 0, 0.3369, 0.0973], ["Sn", "4a", 0, 0, 0], ["Sn", "4c", 0, 0.7963, 0.25], ["Sn", "8f", 0, 0.3725, 0.6081]], "relaxed_in": "r²SCAN", "starting_structure": "a calculated one, made by putting other elements into a structure from the Materials Project or the Crystallography Open Database and relaxing it with the learned potential PET-OMat"}, "values": {"formation_energy_with_its_atom_put_in_its_element_eV": 1.17, "the_same_with_no_atom_moved_eV": 1.28, "element_as": "grey Sn (space group Fd-3m)", "change_of_net_moment_muB": null}, "ground_state": {"method": "r²SCAN", "program": "dft", "energy_above_hull_meV_per_atom": 13, "magnetic_order": "none"}, "notes_on_the_results": {"notes": ["Of the sites that DFT relaxed, the cheapest is Sn1.", "Relaxing moves the nearest atoms: 4 Sn by 0.11 Å inwards; 4 Y by 0.05 Å outwards.", "A learned potential (PET-OMat) gave DFT its first guesses, and found no other low minimum by pushing the atoms around this vacancy. Also relaxed: Sn3, 0.48 eV higher (its largest move is Sn's 0.72 Å and its shortest new contact is Sn–Y at 3.30 Å); Sn2, 0.72 eV higher (its largest move is Sn's 0.30 Å). That comparison is only on the relaxation's coarser k-points."]}, "run_times": {"this_property": ["The learned potential PET-OMat, relaxations of a supercell with a vacancy (69 atoms, 3 defect positions): 53 s on 16 vCPUs (AMD EPYC).", "r²SCAN relaxation in a fixed cell, 5 runs (12 k-points): from 36 s (70 atoms, 4 steps) to 99 s (69 atoms, 7 steps) on 16 vCPUs (AMD EPYC), summing to 5.2 min.", "r²SCAN single point, 5 runs: from 24 s (14 atoms, 450 k-points) to 2.9 min (69 atoms, 90 k-points) on 16 vCPUs, summing to 5.0 min.", "r²SCAN single point (14 atoms, 60 k-points): 21 s on 4 vCPUs (AMD EPYC).", "Together these used 3.0 vCPU-hours.", "Its runs, timed or not, include those on the perfect crystal, but not any shared ones behind its element's energy."]}}